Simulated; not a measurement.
{"formula": "CsYIn2Cl6", "space_group": "R3", "property": "band gap", "method": {"name": "HSE06, without phonons or spin–orbit coupling, but for the values that name the coupling", "program": "dft"}, "notes": ["HSE06's band edges were sought on its k-mesh, at points where the ground state's bands lie at or near their edges, and where its own levels pointed to a narrower gap. So a place that symmetry doesn't fix is usually taken from those bands, and is only rough.", "Coordinates of k are in the reciprocal axes of the conventional cell."], "caution": "The crystal's structure or ground state is in some doubt; see the notes after the results.", "values": {"band_gap_eV": 4.27, "gap_type": "indirect", "valence_top_at": "zone-boundary point k = (0, 0, 1.5)", "conduction_bottom_at": "near k = (0.56, −0.44, 0.83)", "least_direct_gap_eV": 4.45, "least_direct_gap_at": "near k = (0.11, 0.32, 1.24)", "band_gap_with_spin_orbit_eV": 4.2}, "structure": {"cell": {"a": 8.041, "c": 17.636}, "sites": [["Cs", "3a", 0, 0, 0], ["Y", "3a", 0, 0, 0.4634], ["In", "3a", 0, 0, 0.2389], ["In", "3a", 0, 0, 0.7594], ["Cl", "9b", 0.0532, 0.3039, 0.5379], ["Cl", "9b", 0.0333, 0.7688, 0.3626]], "relaxed_in": "r²SCAN+rVV10", "starting_structure": "a calculated one from the Alexandria database"}, "ground_state": {"method": "r²SCAN+rVV10", "program": "dft", "energy_above_hull_meV_per_atom": 73, "band_gap_eV": 3.72, "magnetic_order": "none"}, "notes_on_the_results": {"notes": ["The gap with spin–orbit coupling is HSE06's, less the 0.07 eV that the coupling takes from the gap in r²SCAN on this structure.", "The remaining notes are on the crystal's structure and ground state.", "The crystal's relaxation moved far from the starting structure."], "on_the_method": {"known_error": "In our tests on ten ionic halides to which it gave 4 to 6 eV, HSE06 was 1.1 to 2.6 eV narrower than the measured band gap."}}, "run_times": {"this_property": ["HSE06 single point with band energies (10 atoms, 3×3×3 k-mesh, bands at 5 k-points): 21 s on 16 vCPUs (Intel Xeon).", "r²SCAN single point, 2 runs (10 atoms): 11 s (3×3×3 k-mesh) and 21 s (5×5×5 k-mesh) on 4 vCPUs (Intel Xeon).", "r²SCAN single point with band energies, 3 runs (10 atoms, 3×3×3 k-mesh): from 16 s (bands at 15 k-points) to 29 s (bands at 48 k-points) on 4 vCPUs (Intel Xeon), summing to 66 s.", "r²SCAN+SOC single point with band energies (10 atoms, 3×3×3 k-mesh, with a search for the band edges over many further k-points): 30 s on 16 vCPUs (Intel Xeon).", "Together these used 20 vCPU-minutes.", "Of these, the runs added for a study of the band edges with spin–orbit coupling (methods run: r²SCAN, r²SCAN+SOC) used 15 vCPU-minutes.", "A calculation may also rest on runs that weren't added for it."]}}